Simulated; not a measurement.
{"formula": "Pd4Pt4Te", "space_group": "I4/mmm", "property": "relaxed structure and formation energy", "method": {"name": "r²SCAN", "program": "our DFT code", "known_error": "On alloys and other crystals with few anions or none in our tests, it missed measured formation enthalpies by 0.05 eV per atom and volumes by 1.5% on average. Its competing phases and elements may have used any of our builds. Put on one zero, their energies agreed within 0.13 meV per atom in nine of ten, but about one magnetic run in fifty ended in another state."}, "notes": ["A learned potential took the relaxation's first steps, and DFT finished it. No distortion of lower symmetry was looked for, except any that an order of spins or orbitals brings, so the crystal may be unstable against one.", "The values with spin–orbit coupling rest on a further run, with no atom moved. All the others leave it out. In our tests on six compounds, our DFT code and VASP differed by 0.01 eV per atom on average in the coupling's effect on the formation energy.", "The hull is built from a list of measured and predicted phases of these elements, in the same method. Most of those were relaxed by a learned potential and then loosely by DFT, which in a few left the potential's cell as it was.", "In our tests the cohesive energies of 22 transition metals missed by 0.4 eV per atom on average, and a compound carries its elements' errors in proportion.", "The states at the Fermi level are averaged over about 0.1 eV.", "The formation energy is relative to fcc Pd (ferromagnetic in r²SCAN, unlike the real metal; the moments lower that metal by about 10 meV per Pd atom), fcc Pt and trigonal Te.", "Our list of phases has no other structure of this formula, so none was compared."], "structure": {"cell": {"a": 8.432, "c": 3.975}, "sites": [["Pd", "8h", 0.3325, 0.3325, 0], ["Pt", "8i", 0.3353, 0, 0], ["Te", "2a", 0, 0, 0]], "relaxed_in": "r²SCAN", "before_relaxation": {"source": "a calculated one from the Alexandria database", "space_group": "I4/mmm", "cell": {"a": 8.522, "c": 3.994}, "sites": [["Pd", "8h", 0.3325, 0.3325, 0], ["Pt", "8i", 0.3358, 0, 0], ["Te", "2a", 0, 0, 0]]}}, "values": {"formation_energy_eV_per_atom": -0.09, "energy_above_hull_meV_per_atom": 48, "cohesive_energy_eV_per_atom": 4.69, "band_gap_eV": 0.0, "states_at_fermi_level_per_eV_per_atom": 0.87, "unenhanced_sommerfeld_coefficient_mJ_per_K2_per_mol_of_atoms": 2.05, "density_g_per_cm3": 15.67, "volume_Å3_per_atom": 15.7, "magnetic_order": "none", "formation_energy_with_spin_orbit_eV_per_atom": -0.079, "band_gap_with_spin_orbit_eV": 0.0, "states_at_fermi_level_with_spin_orbit_per_eV_per_atom": 0.9, "dimensions_of_bonding": 3, "is_polar": false, "nearest_neighbours_Å": {"Pt–Pt": 2.78, "Pd–Pd": 2.8, "Pd–Te": 2.82}, "neighbours": {"Pd": "4 Pd (2 at 2.80 and 2 at 2.83 Å), 6 Pt (2 at 2.80 and 4 at 2.82 Å) and 2 Te at 2.82 Å", "Pt": "5 Pt (1 at 2.78 and 4 at 2.79 Å), 6 Pd (2 at 2.80 and 4 at 2.82 Å) and 1 Te at 2.83 Å", "Te": "8 Pd at 2.82 Å and 4 Pt at 2.83 Å [TePd₈Pt₄ cuboctahedron]"}, "lowest_mixture_of_other_formulas": [{"formula": "PdPt3", "space_group": "Cmmm", "share_of_atoms": 0.593, "formation_energy_eV_per_atom": -0.03, "structure_is_from": "Alexandria"}, {"formula": "Pd5Te", "space_group": "C2/m", "share_of_atoms": 0.222, "formation_energy_eV_per_atom": -0.208, "structure_is_by_analogy": true}, {"formula": "Pd3Te2", "space_group": "R32", "share_of_atoms": 0.185, "formation_energy_eV_per_atom": -0.398, "structure_is_from": "OQMD"}], "energy_above_that_mixture_meV_per_atom": 48}, "notes_on_the_results": {"notes": ["No lower state came from starting with parallel or opposed spins."]}, "run_times": {"relaxation_and_ground_state": ["The learned potential PET-MAD, first guess at the structure, which DFT may not use (9 atoms): 15 s on 4 vCPUs (AMD EPYC).", "Our DFT code, r²SCAN single point, 10 runs (9 atoms): from 9 s (360 k-points, light settings) to 31 s (320 k-points, spin-polarised, light settings) on 4 vCPUs (AMD EPYC), summing to 2.9 min.", "Our DFT code, r²SCAN single point, 8 runs (spin-polarised, light settings): from 10 s (18 atoms, 160 k-points) to 42 s (18 atoms, 180 k-points) on 16 vCPUs (AMD EPYC), summing to 2.1 min.", "Our DFT code, r²SCAN relaxation (9 atoms, 320 k-points, 6 steps): 23 s on 4 vCPUs (AMD EPYC).", "Our DFT code, r²SCAN single point with band energies (9 atoms, 320 k-points, bands at 150 k-points): 11 s on 16 vCPUs (AMD EPYC).", "Our DFT code, r²SCAN single point with density of states (9 atoms, 192 k-points, 1,536-point k-mesh for the density of states): 21 s on 4 vCPUs (AMD EPYC).", "Our DFT code, r²SCAN+SOC single point with density of states (9 atoms, 192 k-points, 1,536-point k-mesh for the density of states): 23 s on 16 vCPUs (AMD EPYC).", "Together these used 59 vCPU-minutes."]}}